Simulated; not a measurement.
{"formula": "MgMn4Sn6", "space_group": "I-42m", "property": "magnetic ground state among collinear orders", "method": {"name": "r²SCAN", "program": "dft", "known_error": "On metals of V to Ni other than oxides and halides in our tests, it told rightly whether a magnet has a net moment or is an antiferromagnet in 82 of 96, made strong magnets' net moments 14% too large on average, and gave moments to 13 of 22 that have no magnetic order. Its competing phases and elements may have used any of our builds. Put on one zero, their energies agreed within 0.13 meV per atom in nine of ten, but about one magnetic run in fifty ended in another state."}, "notes": ["The moments are spins alone, and a site's is that within a sphere whose radius is about 0.4 of its atom's shortest bond.", "A label such as Sn2 counts that element's sites, in the structure's order.", "The values with spin–orbit coupling rest on a further run, with no atom moved and the spins started along c. All the others leave it out.", "r²SCAN puts grey tin, the reference for Sn, about 0.1 eV per atom too far below white tin, the metal (against the real difference in Mehl et al., arXiv:2010.07168). So a metal's formation energy can be about 0.1 eV too high for each Sn atom, as our fit to measured intermetallics also finds, with a wide scatter. That changes its energy above the hull only where elemental Sn is a competing phase.", "Plain r²SCAN's moments in the antiferromagnetic metals that we tested were about right where the measured ones are large, but 1 to 2 μB too high where those are about 2 μB or less. Plain r²SCAN also gives moments, small or large, to many metals that have no magnetic order.", "r²SCAN's large moments on Mn made several metals' volumes over 5% too large in our tests."], "caution": "Some of these results are doubtful; see the notes after them.", "structure": {"cell": {"a": 6.854, "c": 9.998}, "sites": [["Mg", "2a", 0, 0, 0], ["Mn", "8i", 0.1577, 0.1577, 0.4295], ["Sn", "4c", 0, 0.5, 0], ["Sn", "8i", 0.1743, 0.1743, 0.725]], "relaxed_in": "r²SCAN", "starting_structure": "a calculated one from the Open Quantum Materials Database"}, "values": {"magnetic_order": "antiferromagnetic", "kind_of_order_is_decided_in_this_method": true, "net_moment_μB_per_formula_unit": 0.0, "site_moments_μB": {"Mg": [0.05, -0.05], "Mn": [3.17, -3.17], "Sn2": [0.07, -0.07, 0.0]}, "with_spin_orbit": {"sizes_of_spin_moments_μB": {"Mn": 3.17}}, "without_it_on_the_same_k_points": {"sizes_of_spin_moments_μB": {"Mn": 3.17}}, "list_of_orders": [{"order": "the ground state's order (spins opposed in none of the Mn–Mn pairs at 2.60 Å, all at 4.85 Å, 2/3 at 5.20 Å and half at 5.25 Å)", "energy_meV_per_magnetic_atom": -74}, {"order": "spins opposed in none of the Mn–Mn pairs at 2.60 Å, none at 4.85 Å, 2/3 at 5.20 Å and all at 5.25 Å", "energy_meV_per_magnetic_atom": -68}, {"order": "spins opposed in half of the Mn–Mn pairs at 2.60 Å, half at 4.85 Å, 2/3 at 5.20 Å and all at 5.25 Å", "energy_meV_per_magnetic_atom": -16.1}, {"order": "spins opposed in half of the Mn–Mn pairs at 2.60 Å, half at 4.85 Å, half at 5.20 Å and half at 5.25 Å", "energy_meV_per_magnetic_atom": -13.2}, {"order": "parallel spins", "energy_meV_per_magnetic_atom": 0}, {"order": "spins opposed in all of the Mn–Mn pairs at 2.60 Å, all at 4.85 Å, none at 5.20 Å and all at 5.25 Å", "energy_meV_per_magnetic_atom": 15.3}]}, "ground_state": {"method": "r²SCAN", "program": "dft", "energy_above_hull_meV_per_atom": 146}, "notes_on_the_results": {"notes": ["By their coarse meshes of k-points, the list's energies can be several meV off.", "Spins are parallel out to 3.06 Å, and opposed in all of the Mn–Mn pairs at 4.90 Å and in half at 5.12 Å. The spins form (110) layers 1.5 to 1.8 Å apart, three up and three down.", "This is the lowest state found from ten collinear starts. The list's distances and energies, per Mn, are from rougher runs with fewer k-points, on the structure relaxed from parallel spins. With the two compared states relaxed and with the full k-points, this state lies 87 meV per Mn below parallel spins. The list leaves out further states, from −12.0 up.", "In its magnetic order, a distortion strains the crystal by up to 0.8% and shifts atoms by up to 0.03 Å, which is averaged out in the structure that is given."]}}